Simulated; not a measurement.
{"formula": "V5B2P", "space_group": "I4/mcm", "property": "electric field gradients and quadrupole couplings", "method": {"name": "r²SCAN", "program": "dft", "known_error": "In our tests on 74 crystals, 83 quadrupole couplings of various elements lay typically 10% from the measured ones, and within 25% four times in five, though small ones can be far off."}, "notes": ["The gradients are for atoms at rest. Vzz is the tensor's principal value of largest size. A coupling is the size of eQVzz/h, for the isotope's tabulated quadrupole moment Q (Stone, IAEA, INDC(NDS)-0833, 2021). A site's number counts its element's sites in the structure's order."], "caution": "Some of these results are doubtful; see the notes after them.", "structure": {"cell": {"a": 5.706, "c": 10.553}, "sites": [["V", "4c", 0, 0, 0], ["V", "16l", 0.1694, 0.6694, 0.14], ["B", "8h", 0.3849, 0.8849, 0], ["P", "4a", 0, 0, 0.25]], "relaxed_in": "r²SCAN", "starting_structure": "a calculated one from the Alexandria database"}, "values": {"sites": {"V1": {"Vzz_1e21_V_per_m2": 5.69, "asymmetry": 0.0, "isotope": "51V", "quadrupole_coupling_size_MHz": 7.16, "highest_NQR_line_MHz": 1.53}, "V2": {"Vzz_1e21_V_per_m2": -2.7, "asymmetry": 0.29, "isotope": "51V", "quadrupole_coupling_size_MHz": 3.4, "highest_NQR_line_MHz": 0.723}, "B": {"Vzz_1e21_V_per_m2": 0.38, "asymmetry": 0.31, "Vzz_axis": "at right angles to c (towards a neighbouring B)", "isotope": "11B", "quadrupole_coupling_size_MHz": 0.377, "highest_NQR_line_MHz": 0.192}, "P": {"Vzz_1e21_V_per_m2": 2.31, "asymmetry": 0.0}}}, "ground_state": {"method": "r²SCAN", "program": "dft", "energy_above_hull_meV_per_atom": 0, "magnetic_order": "none"}, "notes_on_the_results": {"notes": ["By Löwdin's projections, B's p orbital along the axis of Vzz holds 0.87 electrons, and the two across it 0.99 each on average. These counts move charge from anions to cations, so they compare only between sites with like neighbours, and to about 0.03 electron. In our tests an imbalance of under 0.2 electron followed the gradient poorly.", "At V1, V2 and P, a coarser mesh of k-points may change the gradient by up to a quarter, or by 0.04 × 10²¹ V/m² where it is small."]}, "run_times": {"this_property": ["r²SCAN single point with electric field gradients (16 atoms, 1,024 k-points): 7 s on 16 vCPUs (AMD EPYC).", "r²SCAN single point with electric field gradients (16 atoms, 600 k-points): 15 s on 4 vCPUs (AMD EPYC).", "r²SCAN single point (16 atoms, 600 k-points): 25 s on 4 vCPUs (AMD EPYC).", "Together these used 4.5 vCPU-minutes."]}}